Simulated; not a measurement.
{"formula": "Cs2CdF5", "space_group": "P4/mmm", "property": "Bader charges", "method": {"name": "r²SCAN, with Bader's analysis of the density", "program": "our DFT code", "known_error": "In our tests on over 100 crystals, our DFT code's and VASP's mean charges of an element differed by 0.01 e in the median, and by about 0.3 e at most, in perchlorates, where our DFT code's match a calculation with all the electrons."}, "notes": ["Sites are numbered by element in the order of the structure's list, and are given only where an element's atoms differ by 0.05 e or more.", "A Bader charge is not an oxidation state: in a salt it's usually smaller, and in an alloy it also counts how the atoms share the space.", "Our own script averages the atoms' charges, and gives any maximum of the density on a bond between two like atoms of a non-metal or metalloid to those atoms.", "Electrons between the atoms, as in an electride, count as an atom's unless the density has a maximum there.", "The remaining notes are on the crystal's structure and ground state.", "Without a U, r²SCAN can turn an insulating oxide or halide with moments into a metal.", "r²SCAN can give a metal moments that are too large, or that the real one lacks, and can choose the wrong order."], "caution": "The crystal's structure or ground state is in some doubt; see the notes after the results.", "values": {"mean_charges_e": {"Cs": 0.93, "Cd": 1.63, "F": -0.7}, "charges_of_unlike_sites_e": {"F1": -0.79, "F2": -0.68}, "mean_basin_volumes_Å3": {"Cs": 35.4, "Cd": 12.3, "F": 16.6}}, "structure": {"cell": {"a": 6.456, "c": 4.414}, "sites": [["Cs", "2e", 0, 0.5, 0.5], ["Cd", "1a", 0, 0, 0], ["F", "1b", 0, 0, 0.5], ["F", "4j", 0.228, 0.228, 0]], "relaxed_in": "r²SCAN", "starting_structure": "a calculated one from the Alexandria database"}, "ground_state": {"method": "r²SCAN", "program": "our DFT code", "energy_above_hull_meV_per_atom": 33, "magnetic_order": "ferromagnetic", "kind_of_order_is_decided_in_this_method": false}, "notes_on_the_results": {"notes": ["The basins leave out 10% of the cell, where the density is under 0.001 electrons per bohr³.", "The remaining notes are on the crystal's structure and ground state.", "The magnetic order is undecided, since the lowest states are too close to rank with confidence.", "The Cd ions lie on a symmetry axis and, by a rough count from the net moment, may have their d level partly filled. Uniform strains that split it led to no clearly lower state, but no run started from a Jahn–Teller distortion that alternates from ion to ion. So r²SCAN could have missed a gap that needs such a distortion, or an order of the orbitals or charges."]}, "run_times": {"this_property": ["Our DFT code, r²SCAN single point with Bader charges (8 atoms, 512 k-points, spin-polarised): 72 s on 4 vCPUs (Intel Xeon)."]}}